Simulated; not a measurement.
{"formula": "ZrTa2Mn9", "space_group": "R-3m", "property": "relaxed structure and formation energy", "method": {"name": "r²SCAN", "program": "dft", "known_error": "On magnetic metals in our tests, it missed measured formation enthalpies by 0.08 eV per atom and volumes by 2% on average. Its competing phases and elements may have used any of our builds. Put on one zero, their energies agreed within 0.13 meV per atom in nine of ten, but about one magnetic run in fifty ended in another state."}, "notes": ["A learned potential took the relaxation's first steps, and DFT finished it. No distortion of lower symmetry was looked for, except any that an order of spins or orbitals brings, so the crystal may be unstable against one.", "The values with spin–orbit coupling rest on a further run, with no atom moved and the spins started along c. All the others leave it out.", "The hull is built from a list of measured and predicted phases of these elements, in the same method. Most of those were relaxed by a learned potential and then loosely by DFT, which in a few left the potential's cell as it was.", "In our tests the cohesive energies of 22 transition metals missed by 0.4 eV per atom on average, and a compound carries its elements' errors in proportion.", "The states at the Fermi level are averaged over about 0.1 eV.", "A label such as Mn1 counts that element's sites, in the structure's order.", "The formation energy is relative to ω-Zr (lower in r²SCAN than its usual form), bcc Ta and antiferromagnetic δ-Mn (lower in r²SCAN than its usual form).", "Our list of phases has no other structure of this formula, so none was compared.", "r²SCAN can give a metal moments that are too large, or that the real one lacks, and can choose the wrong order.", "r²SCAN's large moments on Mn made several metals' volumes over 5% too large in our tests."], "caution": "Some of these results are doubtful; see the notes after them.", "values": {"formation_energy_eV_per_atom": -0.021, "energy_above_hull_meV_per_atom": 66, "cohesive_energy_eV_per_atom": 4.24, "band_gap_eV": 0.0, "states_at_fermi_level_per_eV_per_atom": 0.6, "unenhanced_sommerfeld_coefficient_mJ_per_K2_per_mol_of_atoms": 1.42, "density_g_per_cm3": 8.95, "volume_Å3_per_atom": 14.66, "magnetic_order": "antiferromagnetic", "kind_of_order_is_decided_in_this_method": true, "net_moment_μB_per_formula_unit": 0.0, "formation_energy_with_spin_orbit_eV_per_atom": -0.023, "band_gap_with_spin_orbit_eV": 0.0, "states_at_fermi_level_with_spin_orbit_per_eV_per_atom": 0.6, "dimensions_of_bonding": 3, "is_polar": false, "nearest_neighbours_Å": {"Mn–Mn": 2.43, "Ta–Mn": 2.85, "Zr–Mn": 2.9}, "neighbours": {"Zr": "18 Mn (6 at 2.90 and 12 at 3.27 Å) and 2 Ta at 3.44 Å", "Ta": "12 Mn (6 at 2.85, 3 at 2.90 and 3 at 2.96 Å), 3 Ta at 3.13 Å and 1 Zr at 3.44 Å", "Mn1": "6 Mn at 2.45 Å and 6 Ta at 2.96 Å [icosahedron]", "Mn2": "9 Mn (3 at 2.50, 3 at 2.59 and 3 at 2.90 Å) and 3 Zr at 2.90 Å", "Mn3": "7 Mn at 2.43 to 2.59 Å, 3 Ta (2 at 2.85 and 1 at 2.90 Å) and 2 Zr at 3.27 Å [icosahedron]"}, "lowest_mixture_of_other_formulas": [{"formula": "Mn", "share_of_atoms": 0.417}, {"formula": "TaMn", "space_group": "Pm-3m", "share_of_atoms": 0.333, "formation_energy_eV_per_atom": -0.131, "structure_is_by_analogy": true}, {"formula": "ZrMn2", "space_group": "P6_3/mmc", "share_of_atoms": 0.25, "formation_energy_eV_per_atom": -0.171, "structure_is_from": "the Materials Project"}], "energy_above_that_mixture_meV_per_atom": 66}, "structure": {"cell": {"a": 5.018, "c": 24.196}, "sites": [["Zr", "3a", 0, 0, 0], ["Ta", "6c", 0, 0, 0.1421], ["Mn", "3b", 0, 0, 0.5], ["Mn", "6c", 0, 0, 0.3369], ["Mn", "18h", 0.1617, 0.8383, 0.2469]], "relaxed_in": "r²SCAN", "before_relaxation": {"source": "a calculated one from the Alexandria database", "space_group": "R-3m", "cell": {"a": 4.791, "c": 23.649}, "sites": [["Zr", "3a", 0, 0, 0], ["Ta", "6c", 0, 0, 0.1414], ["Mn", "3b", 0, 0, 0.5], ["Mn", "6c", 0, 0, 0.3386], ["Mn", "18h", 0.1609, 0.8391, 0.249]]}}, "notes_on_the_results": {"notes": ["In its magnetic order, a distortion strains the crystal by up to 1.2% and shifts atoms by up to 0.08 Å, which is averaged out in the structure that is given."]}, "run_times": {"relaxation_and_ground_state": ["The learned potential PET-OMat, first guess at the structure, which DFT may not use (12 atoms): 7 s on 4 vCPUs (AMD EPYC).", "r²SCAN single point, 20 runs (12 atoms): from 11 s (256 k-points, light settings) to 45 s (256 k-points, spin-polarised, light settings) on 4 vCPUs (AMD EPYC), summing to 9.1 min.", "r²SCAN single point, 54 runs (spin-polarised): from 11 s (12 atoms, 256 k-points, light settings) to 77 s (24 atoms, 270 k-points) on 16 vCPUs, summing to 23 min.", "r²SCAN relaxation, 9 runs (spin-polarised): from 17 s (12 atoms, 256 k-points, 6 steps) to 1.8 min (24 atoms, 128 k-points, 9 steps) on 16 vCPUs (AMD EPYC), summing to 7.2 min.", "r²SCAN single point, 2 runs (12 atoms, spin-polarised): 40 s (256 k-points, light settings) and 6.5 min (64 k-points) on 4 vCPUs (AMD EPYC).", "r²SCAN single point (12 atoms, 256 k-points, spin-polarised, light settings): 2.4 min on 16 vCPUs (AMD EPYC).", "r²SCAN single point (24 atoms, 128 k-points, spin-polarised, light settings): 2.9 min on 32 vCPUs (AMD EPYC).", "r²SCAN single point, with its SCF unconverged (12 atoms, 256 k-points, spin-polarised, light settings): 3.5 min on 4 vCPUs (AMD EPYC).", "r²SCAN single point, with its SCF unconverged (24 atoms, 128 k-points, spin-polarised, light settings): 5.2 min on 16 vCPUs (AMD EPYC).", "r²SCAN single point with band energies (24 atoms, 270 k-points, bands at 180 k-points, spin-polarised): 2.0 min on 16 vCPUs (AMD EPYC).", "r²SCAN single point with density of states (24 atoms, 64 k-points, 512-point k-mesh for the density of states, spin-polarised): 64 s on 16 vCPUs (AMD EPYC).", "r²SCAN+SOC single point with density of states (24 atoms, 64 k-points, 512-point k-mesh for the density of states): 3.7 min on 16 vCPUs (AMD EPYC).", "Together these used 15 vCPU-hours."]}}